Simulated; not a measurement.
{"formula": "Ba2Mg3In4Al", "space_group": "P-4m2", "property": "Bader charges", "method": {"name": "r²SCAN, with Bader's analysis of the density", "program": "our DFT code", "known_error": "In our tests on over 100 crystals, our DFT code's and VASP's mean charges of an element differed by 0.01 e in the median, and by about 0.3 e at most, in perchlorates, where our DFT code's match a calculation with all the electrons."}, "notes": ["Sites are numbered by element in the order of the structure's list, and are given only where an element's atoms differ by 0.05 e or more.", "A Bader charge is not an oxidation state: in a salt it's usually smaller, and in an alloy it also counts how the atoms share the space.", "Our own script averages the atoms' charges, and gives any maximum of the density on a bond between two like atoms of a non-metal or metalloid to those atoms.", "Electrons between the atoms, as in an electride, count as an atom's unless the density has a maximum there."], "values": {"mean_charges_e": {"Ba": 1.18, "Mg": 1.29, "In": -1.58, "Al": 0.06}, "charges_of_unlike_sites_e": {"Mg1": 1.38, "Mg2": 1.25, "In1": -1.35, "In2": -1.32, "In3": -1.82}, "mean_basin_volumes_Å3": {"Ba": 30.2, "Mg": 10.0, "In": 43.0, "Al": 24.5}}, "structure": {"cell": {"a": 4.791, "c": 12.495}, "sites": [["Ba", "2g", 0, 0.5, 0.2427], ["Mg", "1a", 0, 0, 0], ["Mg", "2g", 0, 0.5, 0.6379], ["In", "1c", 0.5, 0.5, 0.5], ["In", "1d", 0, 0, 0.5], ["In", "2g", 0, 0.5, 0.8691], ["Al", "1b", 0.5, 0.5, 0]], "relaxed_in": "r²SCAN", "starting_structure": "a calculated one from the Alexandria database"}, "ground_state": {"method": "r²SCAN", "program": "our DFT code", "energy_above_hull_meV_per_atom": 43, "magnetic_order": "none"}, "run_times": {"this_property": ["Our DFT code, r²SCAN single point with Bader charges (10 atoms, 300 k-points): 31 s on 4 vCPUs (AMD EPYC)."]}}